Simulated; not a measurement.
{"formula": "Li6FeN4", "space_group": "P4_2/nmc", "property": "magnetic ground state among collinear orders", "method": {"name": "r²SCAN", "program": "dft", "known_error": "On insulators without a U in our tests, it told rightly whether a magnet has a net moment or is an antiferromagnet in 124 of 135, missed measured ordered moments by 0.4 μB on average, and gave an order to 9 of 22 that really have none. Its competing phases and elements may have used any of our builds. Put on one zero, their energies agreed within 0.13 meV per atom in nine of ten, but about one magnetic run in fifty ended in another state."}, "notes": ["The moments are spins alone, and a site's is that within a sphere whose radius is about 0.4 of its atom's shortest bond."], "caution": "Some of these results are doubtful; see the notes after them.", "values": {"magnetic_order": "antiferromagnetic", "kind_of_order_is_decided_in_this_method": true, "net_moment_μB_per_formula_unit": 0.0, "site_moments_μB": {"Fe": [1.39, -1.39], "N": [0.06, -0.06]}, "list_of_orders": [{"order": "the ground state's order (spins opposed in none of the Fe–Fe pairs at 4.84 Å, all at 5.13 Å and none at 6.40 Å)", "energy_meV_per_magnetic_atom": -5.3}, {"order": "spins opposed in all of the Fe–Fe pairs at 4.84 Å, half at 5.13 Å and none at 6.40 Å", "energy_meV_per_magnetic_atom": -3.2}, {"order": "spins opposed in all of the Fe–Fe pairs at 4.84 Å, half at 5.13 Å and half at 6.40 Å", "energy_meV_per_magnetic_atom": -2.9}, {"order": "spins opposed in all of the Fe–Fe pairs at 4.84 Å, half at 5.13 Å and all at 6.40 Å", "energy_meV_per_magnetic_atom": -2.8}, {"order": "parallel spins", "energy_meV_per_magnetic_atom": 0}]}, "structure": {"origin_choice": 2, "cell": {"a": 6.4, "c": 4.836}, "sites": [["Li", "4d", 0.25, 0.25, 0.1426], ["Li", "8f", 0.5351, 0.4649, 0.25], ["Fe", "2a", 0.75, 0.25, 0.75], ["N", "8g", 0.25, 0.5155, 0.4353]], "relaxed_in": "r²SCAN", "starting_structure": "a calculated one from the Materials Project"}, "ground_state": {"method": "r²SCAN", "program": "dft", "energy_above_hull_meV_per_atom": 0}, "notes_on_the_results": {"notes": ["By their coarse meshes of k-points, the list's energies can be several meV off.", "Spins are parallel out to 4.84 Å, and opposed in all of the Fe–Fe pairs at 5.13 Å and in none at 6.40 Å. The spins form alternating (100) layers, 3.2 Å apart.", "This is the lowest state found from eight collinear starts. The list's distances and energies, per Fe, are from rougher runs with fewer k-points, on the structure relaxed from parallel spins. With the full k-points, and relaxed only where that promised a gain, this state lies 5.3 meV per Fe below parallel spins. Relaxing this order promised next to no gain, so its structure is the one to which the parallel start relaxed. The list leaves out further states, from −2.7 up.", "Without a U, the gap in r²SCAN of a compound with moments on an open d shell can be several times too narrow."]}}